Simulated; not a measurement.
{"step": "MoCl5* + SiI3* → MoCl4* + SiClI3*", "face": "Mo₃Si(110)", "about": "Part of a network of reactions for the thermal atomic layer deposition of Mo3Si on itself. The slab was cut from the crystal at rev-vdW-DF2's lattice (a = 4.891 Å), and is 6.7 Å thick, with its lowest 44% of atoms held and Si outermost. In rev-vdW-DF2 it had the lowest surface energy of 15 endings of 5 low-index faces that aren't polar, each in its smallest cell, at chemical potentials midway between those of the film's equilibria with its two neighbouring solids. In rev-vdW-DF2's tests of this slab with Cl, CO and an adatom, a finer k-mesh than the energies' moved an energy of adsorption by up to 0.008 eV (0.5%), a wider cell (where the site was the same) by 0.005 eV (0.3%), and more held layers by 0.05 eV (3.1%), where the percentages are of those energies' mean size.", "method": "Plane-wave PAW DFT in our DFT code. rev-vdW-DF2 made the structures and vibrations, from starts that learned potentials proposed, and r²SCAN+rVV10, optB88-vdW and RPBE are single points on those structures. optB88-vdW is close kin to rev-vdW-DF2, so their agreement shows little, and RPBE has no dispersion, so it binds large fragments too weakly. A star marks what is adsorbed. Each fragment is alone in its cell on a clean face, where a film that grows is crowded and rough. Energies are electronic, with no zero-point energy unless they say so. The slab is Mo72Si36, with its lowest 48 atoms held, in a cell of 2.03 nm² by 25 Å, with a dipole correction. Its k-mesh is 2×2 shifted for structures and 2×2 shifted for energies, which are extrapolated from a Gaussian smearing of 0.2 eV. Each energy had a search for lower electronic states. rev-vdW-DF2's also tested for a magnet, and the other methods have spin only where it found one. Wavenumbers are with the slab held still, so by the reduced mass the stretch of a bond to one of its atoms is too low, by up to about half where that atom is much the lighter. Reactants and products are each at their lowest found, and apart, from runs that aren't among those timed here. For a metal complex that any cycle doses, a whole silane, H2, O2, O3 and N2O, that is only among the forms in which it lands from the gas. Atoms count as bonded within 1.22 times the sum of their covalent radii plus 0.1 Å, and hollows of different stacking aren't told apart.", "search": "The learned potential PET-MAD began 18 scans and 40 guesses with the bonds half made, and refined the lowest, which it also tried at 24 other places. Another learned potential climbed from 32 copies of the lowest tops. DFT tried 1 of the lowest paths, and a lower one may exist. Moves between sites and conformers are taken to be faster than the step. One calculator jumped between all these structures, which is the likely cause of any warning on its trajectory's energy.", "known_errors": ["Against 15 barriers of small molecules on Ru, Rh, Ir and NiAl, derived from measurements (three are those of functionals that match molecular beams, one of them RPBE), the mean absolute error was 0.41 eV (46% of the mean size) in rev-vdW-DF2, 0.50 (55%) in r²SCAN+rVV10, 0.35 (39%) in optB88-vdW and 0.16 (18%) in RPBE. On average rev-vdW-DF2 put the 7 from the gas 0.56 eV (77%) too low, the 5 splittings on the surface 0.29 eV (31%) too low and the 3 recombinations 0.28 eV (22%) too high. In rev-vdW-DF2, 29 differences between them of over 0.2 eV (0.87 on average) were 58% off, and 86% had the right sign. So rev-vdW-DF2 missed our pass mark (0.2 eV and 25%, with differences under 50% off and 85% right in sign). RPBE met it. Trends between faces are barely tested. No measured case had a halogen, a precursor or a large ligand, or was on Mo or a silicide.", "In all 26 whole reactions that were checked against tabulated enthalpies (of metal halides, carbonyls and RuO₄), all four methods put the way from the gaseous precursor to the film too far uphill, by a mean 1.6 to 1.9 eV a molecule (47% to 57% of the mean size). Their spread doesn't show this error, and how it's shared among the steps is unknown.", "A random 162 steps were searched again on PET-MAD alone, about three times as hard and from another seed. In rev-vdW-DF2 its top was over 0.1 eV lower (about 14% of a typical barrier) in 24, and that much higher in 11. Only 10 of the lower ones were converged saddles that lead to the products, and those were at most 0.5 eV lower.", "As a test of the program alone, VASP made r²SCAN+rVV10 single points on the same structures for 1099 steps of smaller fragments without spin. Its barriers differed from our DFT code's by a mean 0.004 eV (0.6% of their mean size), and by at most 0.03."], "outcome": "The top is a saddle that was converged on DFT's forces, with a negative curvature along its mode. DFT relaxations from its two sides gave the structures before and after it. Those could stop at 0.05 eV/Å, so either may be a shelf and no true minimum.", "top_above_the_reactants_eV": {"rev-vdW-DF2": 0.77, "r²SCAN+rVV10": 0.96, "optB88-vdW": 0.73, "RPBE": 1.05, "range": "0.32 eV, 36% of their mean size (0.23 eV without RPBE)"}, "reaction_energy_eV": {"rev-vdW-DF2": -0.2, "r²SCAN+rVV10": -0.02, "optB88-vdW": -0.22, "RPBE": 0.02, "range": "0.24 eV, 209% of their mean size (0.20 eV without RPBE)", "signs": "too near zero to tell"}, "rates": {"about": "By transition-state theory, at kT/h over the highest in free energy of the top and the two sides, with no tunnelling, diffusion or count of equivalent paths. Where two fragments meet, a constant is per site, and is to be multiplied by both coverages. The adsorbate's atoms vibrate harmonically on a rigid slab, with imaginary modes and those under 50 cm⁻¹ raised to that, which understates the entropy of what is loosely bound.", "°C": [200, 300, 400], "forward": {"rev-vdW-DF2_zero_point_change_to_the_top_eV": -0.01, "rev-vdW-DF2_prefactor_over_the_top_at_300_°C_per_s": "3.4e+12", "log10_rate_constant_per_s": {"rev-vdW-DF2": [4.4, 5.8, 6.9], "r²SCAN+rVV10": [2.4, 4.2, 5.5], "optB88-vdW": [4.9, 6.2, 7.2], "RPBE": [1.5, 3.5, 4.8], "range": [3.4, 2.7, 2.4], "range_without_RPBE": [2.5, 2.0, 1.7]}}, "backward": {"rev-vdW-DF2_zero_point_change_to_the_top_eV": -0.01, "rev-vdW-DF2_prefactor_over_the_top_at_300_°C_per_s": "3.4e+12", "log10_rate_constant_per_s": {"rev-vdW-DF2": [2.2, 4.0, 5.3], "r²SCAN+rVV10": [2.2, 4.0, 5.3], "optB88-vdW": [2.4, 4.2, 5.4], "RPBE": [1.7, 3.6, 4.9], "range": [0.7, 0.6, 0.5], "range_without_RPBE": [0.2, 0.2, 0.1]}}}, "in_rev-vdW-DF2": {"apart": {"MoCl5*": "Mo to 2 Mo and 2 Si; Cl to 1 Mo (×2); Cl to 1 Si (×2)", "SiI3*": "Si to 1 Mo; I to 1 Mo (×2)", "MoCl4*": "Mo to 3 Mo and 1 Si; Cl to 1 Si (×2); Cl to 1 Mo (×2)", "SiClI3*": "Si to 1 Si; I to 1 Mo (×3)"}, "along_the_path": {"before": {"eV_against_the_top_on_the_structures_mesh": -0.04, "parting_Mo1–Cl5_Å": 2.64, "forming_Cl5–Si8_Å": 3.28, "bonded": "Mo to 2 Mo and 2 Si; Cl to 1 Si; Cl to 1 Mo and 1 Si; Cl to 1 Mo (×2); Si to 1 Si; I to 1 Mo (×2)"}, "top": {"eV_against_the_top_on_the_structures_mesh": 0.0, "parting_Mo1–Cl5_Å": 2.94, "forming_Cl5–Si8_Å": 2.87, "bonded": "Mo to 2 Mo and 2 Si; Cl to 1 Si; Cl to 1 Mo and 1 Si; Cl to 1 Mo (×2); Si to 1 Si; I to 1 Mo (×2)"}, "after": {"eV_against_the_top_on_the_structures_mesh": -0.37, "parting_Mo1–Cl5_Å": 3.86, "forming_Cl5–Si8_Å": 2.31, "bonded": "Mo to 2 Mo and 2 Si; Cl to 1 Si; Cl to 1 Mo (×3); Si to 1 Si; I to 1 Mo (×2)"}}, "at_the_top": {"bonds_to_the_slab_Å": {"Mo1–Si(s)": [2.55, 2.99], "Mo1–Mo(s)": [2.62, 3.07], "Cl3–Si(s)": [2.26], "Cl4–Si(s)": [2.45], "Cl4–Mo(s)": [2.63], "Cl5–Mo(s)": [2.49], "Cl6–Mo(s)": [2.54], "Si8–Si(s)": [2.45], "I9–Mo(s)": [2.88], "I10–Mo(s)": [2.94]}, "own_bonds_Å": {"Mo1–Cl2": 2.34, "Mo1–Cl3": 2.55, "Mo1–Cl4": 2.48, "Mo1–Cl5": 2.94, "Mo1–Cl6": 2.43, "I7–Si8": 2.49, "Si8–I9": 2.65, "Si8–I10": 2.61}, "bader_charge_e": -1.77, "bader_charges_e": {"Mo1": 1.14, "Cl2": -0.51, "Cl3": -0.62, "Cl4": -0.55, "Cl5": -0.56, "Cl6": -0.53, "I7": -0.37, "Si8": 0.85, "I9": -0.32, "I10": -0.31}, "work_function_eV": {"clean": 4.7, "with_it": 5.18}, "d_band_centre_of_the_bonded_atoms_when_clean_eV": -0.28, "largest_move_of_a_slab_atom_Å": 0.14, "wavenumbers_cm-1": "97i 19 35 40 44 54 66 68 77 86 91 95 100 101 124 126 142 149 160 172 188 208 214 237 243 250 281 292 338 365", "structure_Å": "Mo1 0.00 0.00 1.78; Cl2 -0.02 0.45 4.08; Cl3 -0.97 -2.28 2.35; Cl4 -2.34 0.80 1.76; Cl5 0.18 2.94 1.90; Cl6 2.12 -1.16 1.99; I7 0.42 5.45 4.72; Si8 -0.62 5.63 2.47; I9 -1.32 8.19 2.35; I10 -3.05 4.69 2.46; Mo(s) -1.19 0.23 -0.53; Mo(s) 1.54 -1.38 -0.48; Si(s) -0.95 -2.27 0.09; Si(s) 1.38 1.12 -0.04; Si(s) -2.68 2.37 -0.10; Mo(s) -0.05 3.21 -0.57; Si(s) -0.26 5.73 0.04; Mo(s) -1.71 7.87 -0.49; Mo(s) -2.83 4.86 -0.46"}}, "notes": ["Whatever has over nine atoms other than H is in a wider cell than the rest. Each energy is taken against its own cell's clean slab."], "run_times": ["a search for a fragment's poses with the learned potential PET-MAD (114 atoms): 1,372 s on 16 vCPUs (AMD EPYC).", "a search for a step's saddles with the learned potential PET-MAD (118 atoms): 2,809 s on 16 vCPUs (AMD EPYC).", "rev-vdW-DF2 search for a saddle and its ends in our DFT code, with the learned potential PET-MAD choosing the steps (118 atoms): 1,121 s on 16 vCPUs (AMD EPYC).", "rev-vdW-DF2 relaxation of a slab in our DFT code (108 atoms): 55 s on 16 vCPUs (AMD EPYC).", "rev-vdW-DF2 single point on a slab in our DFT code, with a search for lower electronic states, 3 runs (108 to 118 atoms): 33 to 510 s each on 16 vCPUs (AMD EPYC).", "r²SCAN+rVV10 single point on a slab in our DFT code, with a search for lower electronic states, 2 runs (108 to 118 atoms): 122 to 290 s each on 16 vCPUs (AMD EPYC).", "optB88-vdW single point on a slab in our DFT code, with a search for lower electronic states, 2 runs (108 to 118 atoms): 48 to 152 s each on 16 vCPUs (AMD EPYC).", "RPBE single point on a slab in our DFT code, with a search for lower electronic states, 2 runs (108 to 118 atoms): 31 to 65 s each on 16 vCPUs (AMD EPYC).", "searches for saddles and their ends with a learned potential, and not DFT (118 atoms): 24 s on one shared H100.", "rev-vdW-DF2 force constants of an adsorbate by finite differences in our DFT code, 2 runs (118 atoms): 1,279 to 1,326 s each on 16 vCPUs (AMD EPYC)."]}